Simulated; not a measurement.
{"formula": "TaF5", "space_group": "Pnma", "property": "electric field gradients and quadrupole couplings", "method": {"name": "r²SCAN+rVV10", "program": "dft", "known_error": "In our tests on 74 crystals, 83 quadrupole couplings of various elements lay typically 10% from the measured ones, and within 25% four times in five, though small ones can be far off."}, "notes": ["The gradients are for atoms at rest. Vzz is the tensor's principal value of largest size. A coupling is the size of eQVzz/h, for the isotope's tabulated quadrupole moment Q (Stone, IAEA, INDC(NDS)-0833, 2021). A site's number counts its element's sites in the structure's order.", "Spin–orbit coupling is left out, which can move the gradients at and beside Ta. In our tests it moved some heavy elements' by next to nothing, and Bi's in Bi₂Se₃ by over half.", "The remaining notes are on the crystal's structure and ground state.", "The gap of a halide in r²SCAN+rVV10 is typically 25 to 35% too narrow, by our tests."], "caution": "The crystal's structure or ground state is in some doubt; see the notes after the results.", "values": {"sites": {"Ta": {"Vzz_1e21_V_per_m2": -26.6, "asymmetry": 0.3, "Vzz_axis": "towards a neighbouring F", "isotope": "181Ta", "quadrupole_coupling_size_MHz": 2041, "highest_NQR_line_MHz": 433}, "F1": {"Vzz_1e21_V_per_m2": 11.1, "asymmetry": 0.41}, "F2": {"Vzz_1e21_V_per_m2": 5.22, "asymmetry": 0.23}, "F3": {"Vzz_1e21_V_per_m2": 5.03, "asymmetry": 0.32}, "F4": {"Vzz_1e21_V_per_m2": 3.7, "asymmetry": 0.23}}}, "structure": {"cell": {"a": 13.38, "b": 5.622, "c": 4.806}, "sites": [["Ta", "4c", 0.0943, 0.25, 0.1776], ["F", "4a", 0, 0, 0], ["F", "4c", 0.1461, 0.25, 0.8172], ["F", "4c", 0.493, 0.25, 0.0552], ["F", "8d", 0.1717, 0.0058, 0.308]], "relaxed_in": "r²SCAN+rVV10", "starting_structure": "a guess, made by putting other elements into another crystal's structure, and relaxing or resizing it with learned potentials"}, "ground_state": {"method": "r²SCAN+rVV10", "program": "dft", "energy_above_hull_meV_per_atom": 16, "magnetic_order": "none"}, "notes_on_the_results": {"notes": ["By Löwdin's projections, Ta's d orbitals hold 2.52 electrons, and dxy + dx²−y² − (dxz + dyz)/2 − dz² is −0.06, with z along the axis of Vzz. These counts move charge from anions to cations, so they compare only between sites with like neighbours, and to about 0.03 electron. A positive imbalance makes Vzz more positive, but uneven p orbitals, which aren't counted, often outweigh it.", "The remaining notes are on the crystal's structure and ground state.", "The crystal's relaxation began in space group P2_12_12_1 with 24 atoms in the primitive cell, and ended within 0.03 Å of the higher symmetry of space group Pnma.", "The crystal lies 16 meV per atom above another structure of this formula, a measured one (COD 1528377) in space group C2/m."]}, "run_times": {"this_property": ["r²SCAN+rVV10 single point with electric field gradients (24 atoms, 120 k-points): 19 s on 16 vCPUs (AMD EPYC).", "r²SCAN+rVV10 single point (24 atoms, 120 k-points): 27 s on 16 vCPUs (AMD EPYC).", "Together these used 12 vCPU-minutes."]}}